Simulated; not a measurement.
{"formula": "SrFeF6", "space_group": "P-1", "property": "band gap", "method": {"name": "HSE06, without phonons or spin–orbit coupling", "program": "dft", "known_error": "In our tests on 44 magnetic insulators of 3d metals, HSE06 missed the measured gap, mostly an edge of absorption, by 0.7 eV on average, and was usually too wide."}, "notes": ["The least direct gap is taken within one spin.", "HSE06's band edges were sought on its k-mesh, at points where the ground state's bands lie at or near their edges, and where its own levels pointed to a narrower gap. So a place that symmetry doesn't fix is usually taken from those bands, and is only rough.", "HSE06 can hold up moments and open a false gap in a compound that is really a metal, as many with one d electron or a mixed valence are.", "Coordinates of k are in the reciprocal axes of the conventional cell.", "The remaining notes are on the crystal's structure and ground state.", "r²SCAN+U can choose the wrong magnetic order, or give one to a crystal that really has none."], "caution": "The crystal's structure or ground state is in some doubt; see the notes after the results.", "values": {"band_gap_eV": 1.98, "gap_type": "indirect", "valence_top_at": "near k = (0.23, 0.23, 0.29)", "conduction_bottom_at": "zone-boundary point k = (0.5, 0.5, −0.5)", "least_direct_gap_eV": 2.09, "least_direct_gap_at": "zone-boundary point k = (0.5, −0.5, 0)", "sizes_of_the_largest_moments_within_atomic_spheres_μB": {"Fe": 3.26, "F": 0.12}}, "structure": {"cell": {"a": 4.496, "b": 4.64, "c": 5.033, "alpha": 98.95, "beta": 100.94, "gamma": 96.53}, "sites": [["Sr", "1a", 0, 0, 0], ["Fe", "1h", 0.5, 0.5, 0.5], ["F", "2i", 0.1837, 0.5812, 0.2473], ["F", "2i", 0.2516, 0.1957, 0.5422], ["F", "2i", 0.4163, 0.7575, 0.8063]], "relaxed_in": "r²SCAN+U (U = 2.5 eV on Fe)", "starting_structure": "a guess, made by putting other elements into a structure that a learned potential had relaxed, and scaling its cell"}, "ground_state": {"method": "r²SCAN+U", "program": "dft", "energy_above_hull_meV_per_atom": 0, "band_gap_eV": 0.49, "magnetic_order": "ferromagnetic", "kind_of_order_is_decided_in_this_method": false}, "notes_on_the_results": {"notes": ["Both edges belong to the majority spin.", "The remaining notes are on the crystal's structure and ground state.", "The crystal's relaxation began in space group R-3 with 8 atoms in the primitive cell, and didn't keep that symmetry.", "The magnetic order is undecided, since the lowest states are too close to rank with confidence."]}, "run_times": {"this_property": ["HSE06 single point with band energies (8 atoms, 75 k-points, bands at 10 k-points, spin-polarised): 18 s on 16 vCPUs (AMD EPYC)."]}}